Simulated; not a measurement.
{"formula": "V3Ge", "space_group": "Pm-3n", "property": "the elastic constants, and the bulk, shear and Young's moduli", "method": {"name": "small strains, starting from the crystal as relaxed in RPBE", "program": "our DFT code", "run_in": "RPBE", "as_run": ["Our DFT code strained the relaxed crystal, in RPBE."], "in_general": "The cell is strained slightly along each independent direction, its atoms are relaxed, and the elastic constants are read from the stresses, in the ground state's own method and magnetic order. The moduli are Hill's means for a dense polycrystal at 0 K. They say how a perfect crystal gives at first, and nothing of when it yields or breaks. Our DFT code, VASP or ABINIT gives the forces and stresses, and our own scripts fit the constants to them. Outside our DFT code they also relax the atoms, and they correct VASP's stress for its cutoff."}, "notes": ["Our DFT code strained the relaxed crystal, in RPBE."], "values": {"bulk_modulus_in_GPa": 174, "shear_modulus_in_GPa": 49, "Young's_modulus_in_GPa": 134}, "structure": {"cell": {"a": 4.799}, "sites": [["V", "6c", 0.25, 0, 0.5], ["Ge", "2a", 0, 0, 0]], "relaxed_in": "RPBE", "starting_structure": "a measured one from the Crystallography Open Database"}, "notes_on_the_results": {"notes": ["Elastic constants in GPa (atoms relaxed under strains of about 2%): C₁₁ = 240, C₁₂ = 141, C₄₄ = 48.0.", "A polycrystal, by Hill's mean: bulk modulus 174 GPa, shear modulus 48.7 GPa, Young's modulus 134 GPa, Poisson's ratio 0.37."]}, "run_times": {"this_calculation": ["Our DFT code, RPBE relaxation in a fixed cell for the elastic constants, 2 runs (8 atoms, 14×14×14 k-mesh): 35 s (6 steps) and 53 s (5 steps) on 16 vCPUs (AMD EPYC)."]}}